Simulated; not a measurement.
{"formula": "K3Na2AuP2", "space_group": "P6_3/mmc", "property": "effective masses", "method": {"name": "r²SCAN+rVV10 without spin–orbit coupling or phonons, as the bare bands' conductivity masses, averaged over each edge's carriers at 300 K", "program": "The DFT code and BoltzTraP2 26.3.1", "known_error": "In our tests against HSE06 with spin–orbit coupling, r²SCAN's mean masses were 8% off for the electrons of 12 semiconductors and 13% off for the holes of nine, which were mostly too light."}, "notes": ["A carrier's mass is the harmonic mean over directions.", "The distance to the next band is the least at one k-point, among the states within 0.1 eV of the edge.", "Spin–orbit coupling on its heavy atoms can change the masses markedly.", "Spin–orbit coupling splits a degenerate valence top, and can make the holes' density-of-states mass lighter."], "caution": "The crystal's structure or ground state is in some doubt; see the notes after the results.", "structure": {"cell": {"a": 5.271, "c": 18.795}, "sites": [["K", "2c", "1/3", "2/3", 0.25], ["K", "4f", "1/3", "2/3", 0.0497], ["Na", "4e", 0, 0, 0.1445], ["Au", "2d", "1/3", "2/3", 0.75], ["P", "4f", "1/3", "2/3", 0.6237]], "relaxed_in": "r²SCAN+rVV10", "starting_structure": "a calculated one, made by putting other elements into a structure from the Materials Project or the Crystallography Open Database and relaxing it with the learned potential PET-OMat"}, "values": {"electron_mass_mₑ": 0.31, "electron_masses_by_direction_mₑ": {"in the ab plane": 0.34, "along c": 0.27}, "electron_density_of_states_mass_mₑ": 0.31, "effective_density_of_conduction_states_at_300_K_per_cm3": 4.4e+18, "conduction_bottom_at": "Γ", "distance_to_the_next_conduction_band_eV": 0.49, "hole_mass_mₑ": 2.5, "hole_masses_by_direction_mₑ": {"in the ab plane": 2.8, "along c": 2.1}, "hole_density_of_states_mass_mₑ": 3.9, "effective_density_of_valence_states_at_300_K_per_cm3": 1.9e+20, "valence_top_at": "Γ", "distance_to_the_next_valence_band_eV": 0.0}, "ground_state": {"method": "r²SCAN+rVV10", "program": "dft", "energy_above_hull_meV_per_atom": 18, "magnetic_order": "none"}, "notes_on_the_results": {"notes": ["Two bands meet at the valence top, to within 5 meV.", "The remaining notes are on the crystal's structure and ground state.", "At its size, the gap in r²SCAN+rVV10 is typically 20 to 40% too narrow, by our tests, and can be under half the real one."]}, "run_times": {"this_property": ["r²SCAN+rVV10 single point with band energies, 5 runs (16 atoms, 72 k-points): from 10 s (bands at 58 k-points) to 79 s (bands at 320 k-points) on 16 vCPUs (Intel Xeon), summing to 2.5 min.", "r²SCAN+rVV10 single point with band energies (16 atoms, 72 k-points, bands at 10 k-points): 31 s on 4 vCPUs (Intel Xeon).", "BoltzTraP2, band interpolation and Boltzmann transport (16 atoms, 6 bands, 146 irreducible k-points): 14 s on 4 vCPUs (AMD EPYC).", "Together these used 42 vCPU-minutes."]}}